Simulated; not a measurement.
{"formula": "SrMoO3", "space_group": "C2/m", "property": "band gap and magnetic moments under pressure", "method": {"name": "r²SCAN+U (U = 2.7 eV on Mo), from cells of slightly less and more volume with the shape and atoms relaxed, at 0 K", "program": "dft", "known_error": "In our tests of r²SCAN on nine mostly stiff crystals without moments, the gap's dE/d ln V was on average 1.0 eV from the measured one and its dE/dP 7 meV per GPa, though a soft crystal's error per GPa can be many times that, and those tests say nothing of a magnet's slopes."}, "notes": ["The remaining notes are on the crystal's structure and ground state.", "The gap in r²SCAN+U may be too narrow, but a U on Mo or W can also open a gap in a crystal that is really a metal.", "r²SCAN+U can choose the wrong magnetic order, or give one to a crystal that really has none.", "With a U, an order of the d orbitals can distort a crystal far more than it really does."], "caution": "Some of these results are doubtful; see the notes after them.", "values": {"gap_slope_with_pressure_meV_per_GPa": null, "gap_slope_with_log_volume_eV": null, "least_direct_gap_slope_with_log_volume_eV": null, "log_moment_slope_with_log_volume": 0.61, "hydrostatic_bulk_modulus_GPa": 174}, "structure": {"cell": {"a": 7.875, "b": 8.085, "c": 5.596, "beta": 133.93}, "sites": [["Sr", "4i", 0.2489, 0, 0.4987], ["Mo", "4e", 0.25, 0.25, 0], ["O", "4g", 0, 0.2219, 0], ["O", "4h", 0, 0.2145, 0.5], ["O", "4i", 0.3063, 0, 0.0577]], "relaxed_in": "r²SCAN+U (U = 2.7 eV on Mo)", "starting_structure": "a calculated one from the Materials Project"}, "ground_state": {"method": "r²SCAN+U", "program": "dft", "energy_above_hull_meV_per_atom": 9, "band_gap_eV": 0.83, "magnetic_order": "antiferromagnetic"}, "notes_on_the_results": {"notes": ["With 2% less and more volume (steps of 0.02 in ln V), and the shape and atoms relaxed, in the same magnetic order, the pressure changes by +3.62 and −3.34 GPa, which is a bulk modulus of 174 GPa. Each 1% of volume changes a by 0.31%, b by 0.44% and c by 0.38%, and the angles too.", "The r²SCAN+U gap changes by −25 meV when squeezed and by 0 meV when stretched. Those make no single slope. The squeezed side alone gives a dE/d ln V of 1.27 eV and the stretched side −0.01, and neither counts as a result.", "The least direct gap changes by +30 meV when squeezed and by −19 meV when stretched. Those make no single slope. The squeezed side alone gives a dE/d ln V of −1.51 eV and the stretched side −0.96, and neither counts as a result.", "The integral of the spin density's size, which is 0.37 μB per atom, changes by −1.24% when squeezed and by +1.20% when stretched, so d ln m/d ln V is 0.61.", "Its elastic constants didn't settle whether the structure is mechanically stable, and these results are for it with its symmetry kept.", "The remaining notes are on the crystal's structure and ground state.", "The crystal's relaxation began in space group Imma with 10 atoms in the primitive cell, and didn't keep that symmetry.", "The crystal lies 9 meV per atom above another structure of this formula, one from the Materials Project in space group P-1.", "Against the structure on which the magnetic orders were first compared, the lowest one's relaxation strains the crystal by up to 1.3% and shifts atoms by up to 0.08 Å."]}, "run_times": {"this_property": ["r²SCAN+U relaxation in a fixed cell, 7 runs (20 atoms, 150 k-points, spin-polarised): from 57 s (3 steps) to 3.0 min (10 steps) on 16 vCPUs, summing to 12 min.", "r²SCAN+U single point with band energies, 3 runs (20 atoms, 150 k-points, spin-polarised): from 24 s (bands at 57 k-points) to 36 s (bands at 56 k-points) on 16 vCPUs (AMD EPYC), summing to 85 s.", "Together these used 3.6 vCPU-hours."]}}